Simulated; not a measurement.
{"formula": "MgGa4O7", "space_group": "C2/c", "property": "point defect", "of": {"defect": "Mn on Mg's site"}, "method": {"name": "r²SCAN supercell at one k-point, searched from several starting structures in PBEsol, relaxed in VASP, given its energies by single points in our DFT code, corrected for its size, and set against HSE06's band edges", "program": "VASP 6.6.1 for the supercells' structures, with our DFT code for their energies, our DFT code for the band edges and the permittivity, and pydefect 0.10.1 for the correction", "known_error": "Twenty-nine levels of Ti to Cu, nearly all in tetrahedral semiconductors, were 0.2 eV from measured ones on average, but both in gaps of over 3.5 eV were 0.8 too high; formation energies were 0.5 eV off for Schottky and Frenkel pairs, nearly all in halides, and a like calculation of neutral oxygen vacancies was 0.8 eV off. All those tests but the oxygen vacancies' had VASP's energies for the supercells, and not our DFT code's. The cells weren't relaxed again in our DFT code, which would usually change the energies only slightly. A capture's relaxation and emission peak are more sensitive to that."}, "notes": ["Charges from +3 to −1 were calculated, in a supercell of 96 atoms whose images lie 10.4 Å apart. There, at one mean-value k-point, away from Γ, VASP relaxed 28 defect structures with PBEsol, and then, with r²SCAN, the best at each charge that the defect held. A relaxation stops, often at its first step in the second functional, once it is predicted to gain under 4 meV more in the first or 8 meV in the second, and that gain is counted. One that runs out of steps may have up to 50 meV left. The size correction (after Kumagai and Oba) uses a static permittivity of 6 to 26 by axis.", "The remaining notes are on the crystal's structure and ground state.", "The gap in r²SCAN is typically 20 to 30% too narrow, by our tests."], "caution": "Some of these results are doubtful; see the notes after them.", "values": {"host_band_gap_eV": 4.5, "stable_charges": [2, 1, 0], "transition_levels": [{"charges": "+2/+1", "above_valence_band_eV": 0.73, "below_conduction_band_eV": 3.78}, {"charges": "+1/0", "above_valence_band_eV": 2.74, "below_conduction_band_eV": 1.77}], "formation_energy_with_fermi_level_at_valence_band_top_eV": {"+2": -3.45, "+1": -2.72, "0": 0.01}, "formation_energy_with_fermi_level_in_mid_gap_eV": -0.47, "growth_for_these_energies": {"favours_the_defect": "most", "chemical_potentials_from_elements_at_0_K_eV": {"Mn": -0.71, "Mg": -2.96}, "in_equilibrium_with": ["the phases into which the crystal would decompose, in its place", "solid MgGa₂O₄ from OQMD", "solid MnGa₂O₄ (structure by analogy)"]}, "unpaired_electrons": {"+2": 3, "+1": 4, "0": 5}, "capture_of_a_carrier": {"charge_before": 0, "captures": "hole", "zero_phonon_line_eV": 2.74, "relaxation_energy_eV": 1.08, "mean_phonon_energy_meV": 68, "huang_rhys_factor": 15.8, "classical_barrier_to_nonradiative_capture_eV": 0.64, "emission_peak_if_radiative_eV": 1.66, "emission_width_at_300_K_eV": 0.69}}, "structure": {"cell": {"a": 12.581, "b": 8.856, "c": 5.471, "beta": 104.97}, "sites": [["Mg", "4e", 0, 0.2194, 0.25], ["Ga", "8f", 0.1212, 0.4359, 0.7133], ["Ga", "8f", 0.1465, 0.0836, 0.8319], ["O", "4e", 0, 0.4541, 0.25], ["O", "8f", 0.1014, 0.2414, 0.6141], ["O", "8f", 0.1053, 0.0849, 0.1302], ["O", "8f", 0.1994, 0.4364, 0.0553]], "relaxed_in": "r²SCAN", "starting_structure": "a guess, made by putting other elements into another crystal's structure, and relaxing or resizing it with learned potentials"}, "ground_state": {"method": "r²SCAN", "program": "our DFT code", "energy_above_hull_meV_per_atom": 41, "magnetic_order": "none"}, "notes_on_the_results": {"notes": ["Aligned by the mean electrostatic potential, HSE06's valence-band top lies 0.81 eV below r²SCAN's, and its conduction-band bottom 0.37 eV above r²SCAN's, whose gap is 3.33 eV with the supercell's settings. Unless it is said below, a deep level stays put while those edges move, so its depth changes by that edge's shift.", "The formation energies and levels are from single points in our DFT code with r²SCAN, at the same k-point, on the structures that VASP relaxed: the perfect cell's and the defect's at charges of +2, +1, 0 and −1. The elements' energies are our DFT code's too, as the chemical potentials are. The structures, the spins, the orbitals that decide which states count and the relaxation that follows a capture are VASP's. So are r²SCAN's own gap and band edges above, and the energy by which the perfect crystal traps a carrier, which therefore compares only roughly with the energies here. Any other structure's energy is VASP's, plus the two codes' difference at the nearest of those charges.", "At a charge of +2, with three unpaired electrons and 96% of the atoms' spin on one Mn, it has 5 O at 1.85 to 1.93 Å, where Mg had 5 O at 2.01 to 2.08 Å. At a charge of +1, with four unpaired electrons and 95% of the atoms' spin on one Mn, it has 5 O at 1.95 to 2.00 Å, where Mg had 5 O at 2.01 to 2.08 Å. At a charge of 0, with five unpaired electrons and 95% of the atoms' spin on one Mn, it has 5 O at 2.07 to 2.14 Å, where Mg had 5 O at 2.01 to 2.08 Å.", "These energies put the crystal 41 meV per atom above its competing phases of other formulas, so it is taken as level with them, which narrows the chemical potentials' range or fixes them.", "At a charge of 0 the defect can capture a hole from the valence-band top, which frees 2.74 eV. The atoms then move, by 1.9 amu^½ Å in mass-weighted distance, and give 1.08 eV to phonons, so the emission peaks at 1.66 eV. Of that relaxation, 0.33 eV is the correction for the cell's size, mostly for the ions' polarisation beyond it. The motion and its forces are only those within the cell. By the forces that set off that motion, the phonons' mean energy is 68 meV, and so the Huang–Rhys factor is 16. That makes the band 0.64 eV wide at half its height in the cold, and 0.69 eV at 300 K. The two states' parabolas cross 0.64 eV up, which is the classical barrier to capture without light. Any error in HSE06's gap passes into these energies. Stiff modes rule the phonons' mean energy, so the Huang–Rhys factor is a lower bound. This isn't the light of a transition within Mn's own d or f shells, which wasn't calculated. The hole is taken from its band's edge, though by this method it first traps itself in this crystal, by 0.90 eV, which would lower the zero-phonon line by as much. In our tests in GaN, this method's emission peaks were 0.15 to 0.9 eV too low.", "At a charge of +3 and 0 at least one starting structure didn't settle, or rearranged the whole cell, and is left out. Where Mn has a partly filled d or f shell, its levels are less sure, since r²SCAN misplaces such a shell.", "With the Fermi level at the valence-band top, the formation energy is 8.83 eV at a charge of −1. By these runs that charge is never stable, and in a larger cell the defect may not keep it.", "O₂ is taken as no richer than at 1000 K and 1 bar, and all else is at 0 K. With the Fermi level less than 2.72 eV above the valence-band top its energy is below zero, so it would form until it had pushed the Fermi level back.", "The level (+2/+1) lies inside r²SCAN's own valence band, and would leave the gap if it moved with that edge to HSE06's. By this method, the last hole at a charge of +2 is bound hardly more deeply, if at all, than one that traps itself in the perfect crystal, which gains 0.90 eV with its self-interaction avoided. So it may belong or pass to the host, and that charge may not be stable. Only the nearest neighbours are listed, so longer bonds may be left out. HSE06 often makes so wide a gap too narrow, by a few tenths of an eV or, in the widest, by over 2 eV, so levels may lie further from one edge or both than is given, and one just inside the true gap may be missed. The edges' error also passes into the formation energies of charged states, and of those with a shallow or localised carrier."]}, "run_times": {"this_property": ["Our DFT code, r²SCAN single point (24 atoms, 36 k-points): 10 s on 4 vCPUs (Intel Xeon).", "Our DFT code, HSE06 single point with band energies (24 atoms, 30 k-points, bands at 2 k-points): 93 s on 16 vCPUs (Intel Xeon).", "Our DFT code, r²SCAN single point with band energies (24 atoms, 64 k-points, bands at 4 k-points): 21 s on 4 vCPUs (Intel Xeon).", "Our DFT code, r²SCAN DFPT Γ-point phonons, permittivity and Born charges with their ground state (24 atoms, 36 k-points, further k-points of its own for the field's response): 65 s on 16 vCPUs (AMD EPYC).", "pydefect, finite-size charge corrections, 31 runs: 2 to 4 s each on 4 vCPUs, summing to 86 s.", "Our DFT code, r²SCAN single point, 5 runs (96 atoms, 1 k-point): from 33 s (charged cell) to 77 s (spin-polarised, charged cell) on 4 vCPUs (Intel Xeon), summing to 4.5 min.", "Its runs, timed or not, include those on the perfect crystal, and any on an element, but not those behind its hull of competing phases."]}}